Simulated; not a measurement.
{"formula": "LaRhAuSn2", "space_group": "P4/nmm", "property": "Mössbauer parameters", "of": {"nucleus": "119Sn"}, "method": {"name": "r²SCAN", "program": "dft", "known_error": "In our tests its isomer shifts missed 27 measured ones by 0.12 mm/s on average, and its splittings were typically a quarter off, and too large for tin(II)."}, "notes": ["The parameters are for atoms at rest. Velocities are for the γ ray of 23.87 keV. The splitting has the sign of eQVzz, for the excited level's tabulated quadrupole moment Q of −132 mb (Stone, IAEA, INDC(NDS)-0833, 2021). A site's number counts its element's sites in the structure's order.", "The isomer shift is against CaSnO₃ or SnO₂, from the density at the nucleus by a straight line that is fitted to the measured shifts of 27 sites. How well it ranks similar crystals hasn't been tested.", "Spin–orbit coupling is left out, which can move the gradients at and beside Au and Sn. In our tests it moved some heavy elements' by next to nothing, and Bi's in Bi₂Se₃ by over half."], "structure": {"origin_choice": 2, "cell": {"a": 4.643, "c": 10.687}, "sites": [["La", "2c", 0.25, 0.25, 0.2497], ["Rh", "2c", 0.25, 0.25, 0.6176], ["Au", "2a", 0.75, 0.25, 0], ["Sn", "2b", 0.75, 0.25, 0.5], ["Sn", "2c", 0.25, 0.25, 0.8561]], "relaxed_in": "r²SCAN", "starting_structure": "a calculated one from the Open Quantum Materials Database"}, "values": {"sites": {"Sn1": {"isomer_shift_mm_per_s": 1.66, "quadrupole_splitting_mm_per_s": 0.44, "Vzz_1e21_V_per_m2": -5.26, "asymmetry": 0, "Vzz_axis": "along c"}, "Sn2": {"isomer_shift_mm_per_s": 1.77, "quadrupole_splitting_mm_per_s": 0.28, "Vzz_1e21_V_per_m2": -3.35, "asymmetry": 0, "Vzz_axis": "along c (towards a neighbouring Rh)"}}, "mean_isomer_shift_mm_per_s": 1.71}, "ground_state": {"method": "r²SCAN", "program": "dft", "energy_above_hull_meV_per_atom": 0, "magnetic_order": "none"}, "notes_on_the_results": {"notes": ["By Löwdin's projections, Sn1's valence shell holds 1.34 s and 2.72 p electrons, of which the p orbital along the axis of Vzz holds 0.99 electrons, and the two across it 0.87 each on average; Sn2's valence shell holds 1.45 s and 3.04 p electrons, of which the p orbital along the axis of Vzz holds 0.98 electrons, and the two across it 1.03 each on average. These counts move charge from anions to cations, so they compare only between sites with like neighbours, and to about 0.03 electron. In our tests an imbalance of under 0.2 electron followed the gradient poorly. In a few test crystals an s electron was worth about +3.6 mm/s of shift, and a p electron −0.4."]}, "run_times": {"this_property": ["r²SCAN single point with electric field gradients (10 atoms, 1,690 k-points): 18 s on 16 vCPUs (AMD EPYC).", "r²SCAN single point with electric field gradients (10 atoms, 784 k-points): 34 s on 4 vCPUs (AMD EPYC).", "r²SCAN single point (10 atoms, 384 k-points): 29 s on 4 vCPUs (AMD EPYC).", "Together these used 9.0 vCPU-minutes."]}}